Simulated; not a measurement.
{"formula": "La2Cu3AgSn4", "space_group": "P-4m2", "property": "optical response and colour of a metal", "method": {"name": "r²SCAN", "program": "dft", "known_error": "In our tests on 21 metals, its reflectance near 633 nm missed the measured one by 4 percentage points in the median, but by 19 to 28 in copper, TiN and AuAl₂, and in an earlier test by 38 in VN."}, "notes": ["The spectrum is that of independent particles, without local fields or spin–orbit coupling. The free electrons' damping isn't calculated, but taken as 0.1 eV. The transitions between bands are smeared by 0.1 eV, and their lifetimes, which would smooth peaks and dips, are left out.", "A reflectance is a flat surface's at normal incidence, and the colour is that of its mirror reflection in daylight. They and ε are means over polarisations. The film is free-standing and has that mean ε, and the sunlight is AM1.5G. The sphere is far smaller than the wavelength, and a value for a range is a mean over photon energy.", "r²SCAN puts the filled d bands of Cu too high, so any transitions from them begin too low, in a true metal by some tenths of an eV. r²SCAN misplaces the f levels of La, so the transitions from or to them are unreliable.", "The lowest plasmon is taken as the first energy at which ε₁ rises through zero with an ε₂ under 2, or under 5 if that zero is sharp. The strongest peak of energy loss can lie far higher. Over 8 eV ε₁ often grazes zero, so the plasmon can be many eV wide, and another zero could have counted. Its energy hasn't been tested against measurement."], "values": {"unscreened_plasma_energy_of_free_electrons_eV": 4.18, "least_unscreened_plasma_energy_over_polarisations_eV": 3.73, "polarisation_of_plasmon_and_onset": "across c", "lowest_plasmon_eV": 12.7, "interband_onset_eV": null, "reflectance_percent": {"450 nm": 50, "550 nm": 53, "633 nm": 54, "650 nm": 55}, "permittivity_at_633_nm": {"ε1": -1.1, "ε2": 20}, "interband_ε2": {"0.5 eV": 68, "0.75 eV": 31, "1 eV": 19, "1.25 eV": 19, "1.5 eV": 17, "2 eV": 19, "3 eV": 14, "5 eV": 7.6}, "plasmonic_quality_−ε1/ε2_at_633_nm": 0.05, "colour_CIELAB": {"L*": 78, "a*": -1, "b*": 2, "C*": 2}, "sunlight_absorbed_by_an_opaque_piece_percent": 42, "daylight_through_a_10_nm_film_percent": 24, "width_of_hyperbolic_range_eV": 0.0, "absorption_of_a_small_sphere_in_water_um2_per_um3": {"400 to 700 nm": 16, "700 to 1350 nm": 6.8}, "mean_interband_ε2_from_800_to_2500_nm": 26}, "structure": {"cell": {"a": 4.545, "c": 10.755}, "sites": [["La", "2g", 0, 0.5, 0.2472], ["Cu", "1a", 0, 0, 0], ["Cu", "2g", 0, 0.5, 0.6279], ["Ag", "1b", 0.5, 0.5, 0], ["Sn", "1c", 0.5, 0.5, 0.5], ["Sn", "1d", 0, 0, 0.5], ["Sn", "2g", 0, 0.5, 0.8642]], "relaxed_in": "r²SCAN", "starting_structure": "a calculated one from the Alexandria database"}, "ground_state": {"method": "r²SCAN", "program": "dft", "energy_above_hull_meV_per_atom": 10, "magnetic_order": "none"}, "notes_on_the_results": {"notes": ["The free electrons' plasma energy is 4.18 eV (4.4 across c and 3.7 along c). The plasmon is given for light polarised across c, where the crystal conducts best. That polarisation's ε₁ first rises through zero at 1.47 eV, but with an ε₂ of 18 that is too damped to count as a plasmon. The lowest zero that is sharp, or has little loss, is the plasmon at 12.70 eV.", "Up to 8 eV, the mean ε₂ of the transitions between bands has a local peak of 22 at 1.8 eV. For light polarised across c, the ε₂ of the transitions between bands is already over 1 at 0.3 eV, the lowest energy that is looked at, so no onset is given. A clear window, in which it stays under 1 just above the plasmon, is looked for only where the plasmon lies under 5 eV.", "At 633 nm, by axis, ε is −2.2 + 21i across c and 1.2 + 17i along c. Depending on the polarisation, it reflects 56% across c and 50% along c, a contrast of 6 points.", "The absorption of a small sphere of it in water has no strong, clear peak between 0.5 and 5 eV, but rises to 71 μm² per μm³ by 5 eV. The sphere's plasmon needs ε₁ near −3.5 and a small ε₂.", "From 1.76 eV to 2.95 eV, ε₁ is negative for one polarisation and positive for another, and that is the widest of several such stretches. But to count as hyperbolic it has to be larger in size than ε₂ in both, and no such range is 0.05 eV wide. Within that stretch it comes nearest at 2.32 eV, where ε is −3.5 + 19i across c and 1.5 + 15i along c."]}, "run_times": {"this_property": ["r²SCAN single point with independent-particle optics (10 atoms, 256 k-points, 128-point k-mesh for the optics, 165 bands, k·p interpolation between the k-points): 2.5 min on 4 vCPUs (AMD EPYC)."]}}